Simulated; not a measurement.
{"formula": "Mg14FeCrO16", "space_group": "Pmmm", "property": "magnetic ground state among collinear orders", "method": {"name": "r²SCAN+U (U = 2.5 eV on Fe and 1 eV on Cr)", "program": "dft", "known_error": "On oxides and halides with a U in our tests, it told rightly whether a magnet has a net moment or is an antiferromagnet in 158 of 184, missed measured ordered moments by 0.3 μB on average, and gave an order to 10 of 11 that really have none. Its competing phases and elements may have used any of our builds. Put on one zero, their energies agreed within 0.13 meV per atom in nine of ten, but about one magnetic run in fifty ended in another state."}, "notes": ["The moments are spins alone, and a site's is that within a sphere whose radius is about 0.4 of its atom's shortest bond.", "A label such as O6 counts that element's sites, in the structure's order.", "In our tests on oxides, the gap in r²SCAN with a U missed measured ones by 0.5 eV on average, and was about as often too wide as too narrow."], "caution": "Some of these results are doubtful; see the notes after them.", "values": {"magnetic_order": "antiferromagnetic", "kind_of_order_is_decided_in_this_method": true, "net_moment_μB_per_formula_unit": 0.0, "site_moments_μB": {"Fe": [3.43, -3.43], "Cr": [3.12, -3.12], "O6": [0.04, -0.04], "O7": [0.03, -0.03], "O8": [0.05, -0.05]}, "list_of_orders": [{"order": "the ground state's order (spins opposed in all of the Fe–Fe pairs at 4.20 Å, all of the Cr–Cr pairs at 4.20 Å, none of the Cr–Fe pairs at 4.21 Å and all of the Fe–Fe pairs at 8.56 Å)", "energy_meV_per_magnetic_atom": -16.0}, {"order": "spins opposed in all of the Fe–Fe pairs at 4.20 Å, all of the Cr–Cr pairs at 4.20 Å, none of the Cr–Fe pairs at 4.21 Å and none of the Fe–Fe pairs at 8.56 Å", "energy_meV_per_magnetic_atom": -16.0}, {"order": "spins opposed in all of the Fe–Fe pairs at 4.20 Å, none of the Cr–Cr pairs at 4.20 Å, half of the Cr–Fe pairs at 4.21 Å and none of the Fe–Fe pairs at 8.56 Å", "energy_meV_per_magnetic_atom": -11.8}, {"order": "spins opposed in all of the Fe–Fe pairs at 4.20 Å, all of the Cr–Cr pairs at 4.20 Å, all of the Cr–Fe pairs at 4.21 Å and none of the Fe–Fe pairs at 8.56 Å", "energy_meV_per_magnetic_atom": -3.6}, {"order": "parallel spins", "energy_meV_per_magnetic_atom": 0}, {"order": "Cr opposed to Fe (spins opposed in none of the Fe–Fe pairs at 4.20 Å, none of the Cr–Cr pairs at 4.20 Å, all of the Cr–Fe pairs at 4.21 Å and none of the Fe–Fe pairs at 8.56 Å)", "energy_meV_per_magnetic_atom": 10.6}]}, "structure": {"cell": {"a": 4.196, "b": 8.417, "c": 8.572}, "sites": [["Mg", "1a", 0, 0, 0], ["Mg", "1e", 0, 0.5, 0], ["Mg", "2o", 0.5, 0.2503, 0], ["Mg", "2p", 0.5, 0.2521, 0.5], ["Mg", "2s", 0.5, 0, 0.2469], ["Mg", "2t", 0.5, 0.5, 0.2457], ["Mg", "4u", 0, 0.2511, 0.2476], ["Fe", "1c", 0, 0, 0.5], ["Cr", "1g", 0, 0.5, 0.5], ["O", "1b", 0.5, 0, 0], ["O", "1d", 0.5, 0, 0.5], ["O", "1f", 0.5, 0.5, 0], ["O", "1h", 0.5, 0.5, 0.5], ["O", "2m", 0, 0.2474, 0], ["O", "2n", 0, 0.2562, 0.5], ["O", "2q", 0, 0, 0.2452], ["O", "2r", 0, 0.5, 0.2346], ["O", "4v", 0.5, 0.2495, 0.2515]], "relaxed_in": "r²SCAN+U (U = 2.5 eV on Fe and 1 eV on Cr)", "starting_structure": "a calculated one from the Materials Project"}, "ground_state": {"method": "r²SCAN+U", "program": "dft", "energy_above_hull_meV_per_atom": 58}, "notes_on_the_results": {"notes": ["By their coarse meshes of k-points, the list's energies can be several meV off.", "The lowest calculated mixture of competing phases rests on the fitted energy of Fe, with which that metal's compounds are usually off by 0.1 eV for each of its atoms, and seldom by over 0.3. Alloys and other metal-rich compounds of Fe are left out in r²SCAN+U, and one of them might lower the mixture.", "Spins are opposed in all of the Cr–Cr pairs at 4.20 Å and in all of the Fe–Fe pairs at 4.20 Å. The spins form alternating (101) layers, 3.8 Å apart. The pairs that O bridges at over 140° are Cr–O–Cr at 4.20 Å (180°), all opposed; Fe–O–Fe at 4.20 Å (180°), all opposed; and Cr–O–Fe at 4.21 Å (180°), all parallel.", "This is the lowest state found from 13 collinear starts. The list's distances and energies, per Fe or Cr atom, are from rougher runs with fewer k-points, on the structure relaxed from parallel spins. With the two compared states relaxed and with the full k-points, this state lies 16.7 meV per Fe or Cr atom below parallel spins. The list leaves out further states, from −10.1 up.", "The electrons with a U may settle in several states, and this is the lowest that a search found in this cell."]}}